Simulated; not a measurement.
{"formula": "In11Sb3O24", "space_group": "P1", "property": "Mössbauer parameters", "of": {"nucleus": "121Sb"}, "method": {"name": "r²SCAN", "program": "dft", "known_error": "In our tests its isomer shifts missed 16 measured ones by 0.5 mm/s on average, and its quadrupole couplings missed 83 measured ones of various elements, three of them Sb's, by 10% in the median."}, "notes": ["The parameters are for atoms at rest. Velocities are for the γ ray of 37.13 keV. The coupling is eQVzz, for the ground level's tabulated quadrupole moment Q of −543 mb (Stone, IAEA, INDC(NDS)-0833, 2021). A site's number counts its element's sites in the structure's order.", "The isomer shift is against InSb, from the density at the nucleus by a straight line that is fitted to the measured shifts of 16 sites. In our tests that line put InSb itself at +0.47 mm/s, and not at zero. How well it ranks similar crystals hasn't been tested.", "Spin–orbit coupling is left out, which can move the gradients at and beside In and Sb. In our tests it moved some heavy elements' by next to nothing, and Bi's in Bi₂Se₃ by over half.", "The remaining notes are on the crystal's structure and ground state.", "The gap of an oxide of Zn, Cd, In or tetravalent Sn in r²SCAN is often half the real one."], "values": {"sites": {"Sb1": {"isomer_shift_mm_per_s": 7.87, "quadrupole_coupling_mm_per_s": -4.22, "Vzz_1e21_V_per_m2": 9.63, "asymmetry": 0.38, "Vzz_axis": "at 84° to its shortest bond (to O)"}, "Sb2": {"isomer_shift_mm_per_s": 7.25, "quadrupole_coupling_mm_per_s": 5.57, "Vzz_1e21_V_per_m2": -12.7, "asymmetry": 0.6, "Vzz_axis": "towards a neighbouring O"}, "Sb3": {"isomer_shift_mm_per_s": 8.13, "quadrupole_coupling_mm_per_s": -4.5, "Vzz_1e21_V_per_m2": 10.3, "asymmetry": 0.39, "Vzz_axis": "at 83° to its shortest bond (to O)"}}, "mean_isomer_shift_mm_per_s": 7.75}, "structure": {"cell": {"a": 8.06, "b": 8.094, "c": 8.145, "alpha": 71.08, "beta": 72.17, "gamma": 72.23}, "sites": [["In", "1a", 0, 0, 0], ["In", "1a", 0.0181, 0.7977, 0.6722], ["In", "1a", 0.124, 0.6044, 0.3216], ["In", "1a", 0.1923, 0.3306, 0.9696], ["In", "1a", 0.2972, 0.1337, 0.6087], ["In", "1a", 0.333, 0.9276, 0.2862], ["In", "1a", 0.4827, 0.5056, 0.5021], ["In", "1a", 0.5174, 0.2956, 0.186], ["In", "1a", 0.6998, 0.8227, 0.4557], ["In", "1a", 0.8022, 0.633, 0.113], ["In", "1a", 0.8324, 0.4356, 0.7851], ["Sb", "1a", 0.4126, 0.7153, 0.8964], ["Sb", "1a", 0.618, 0.113, 0.8304], ["Sb", "1a", 0.9098, 0.2097, 0.3926], ["O", "1a", 0.0462, 0.1349, 0.1684], ["O", "1a", 0.0851, 0.2269, 0.8077], ["O", "1a", 0.1276, 0.0773, 0.4814], ["O", "1a", 0.1957, 0.8563, 0.8022], ["O", "1a", 0.2359, 0.7103, 0.4794], ["O", "1a", 0.2785, 0.7996, 0.1136], ["O", "1a", 0.3264, 0.386, 0.4064], ["O", "1a", 0.3266, 0.4899, 0.0282], ["O", "1a", 0.4225, 0.2988, 0.7299], ["O", "1a", 0.4245, 0.1208, 0.0554], ["O", "1a", 0.4891, 0.042, 0.3898], ["O", "1a", 0.5003, 0.9521, 0.7739], ["O", "1a", 0.5411, 0.6392, 0.6736], ["O", "1a", 0.584, 0.7185, 0.3069], ["O", "1a", 0.6325, 0.5813, 0.9816], ["O", "1a", 0.6896, 0.3485, 0.3101], ["O", "1a", 0.7239, 0.2142, 0.9717], ["O", "1a", 0.7747, 0.2728, 0.6312], ["O", "1a", 0.8141, 0.9077, 0.885], ["O", "1a", 0.828, 0.9869, 0.5123], ["O", "1a", 0.9104, 0.7979, 0.2076], ["O", "1a", 0.9124, 0.6283, 0.5628], ["O", "1a", 0.9923, 0.554, 0.8901], ["O", "1a", 0.9922, 0.4334, 0.2727]], "relaxed_in": "r²SCAN", "starting_structure": "a calculated one from the Materials Project"}, "ground_state": {"method": "r²SCAN", "program": "dft", "energy_above_hull_meV_per_atom": 18, "magnetic_order": "none"}, "notes_on_the_results": {"notes": ["By Löwdin's projections, Sb1's valence shell holds 0.99 s and 1.76 p electrons, of which the p orbital along the axis of Vzz holds 0.58 electrons, and the two across it 0.59 each on average; Sb2's valence shell holds 1.02 s and 1.75 p electrons, of which the p orbital along the axis of Vzz holds 0.58 electrons, and the two across it 0.58 each on average; Sb3's valence shell holds 0.97 s and 1.76 p electrons, of which the p orbital along the axis of Vzz holds 0.58 electrons, and the two across it 0.59 each on average. These counts move charge from anions to cations, so they compare only between sites with like neighbours, and to about 0.03 electron. In our tests an imbalance of under 0.2 electron followed the gradient poorly. In a few test crystals an s electron was worth about −19 mm/s of shift, and a p electron +1."]}, "run_times": {"this_property": ["r²SCAN single point with electric field gradients (38 atoms, 80 k-points): 43 s on 16 vCPUs (AMD EPYC).", "r²SCAN single point (38 atoms, 80 k-points): 68 s on 16 vCPUs (AMD EPYC).", "Together these used 30 vCPU-minutes."]}}